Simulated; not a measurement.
{"formula": "ScTi2Al5", "space_group": "I4/mmm", "property": "orbital make-up of the electronic states", "method": {"name": "r²SCAN, with Löwdin's projections of the states", "program": "our DFT code", "known_error": "In our tests on 61 crystals, our DFT code and VASP agreed within 0.05 eV on a centre and 1 point on a share nine times in ten, but another choice of orbitals often changes a share by 10 to 60% of itself, and typically moves a centre by 0.1 eV, or by 0.3 for an early metal's d and 0.7 for a metal's p."}, "notes": ["Our DFT code projects the states on free atoms' orbitals, made orthogonal by Löwdin's method, and our own script averages over energy, so counts and shares are approximate.", "A shell's centre is the mean energy of the middle 80% of its filled states, over all its element's atoms, and its marks are the means around their 10% and 90% points. Its count includes its share of the bonds, so a formally empty shell has one too.", "Energies are from the Fermi level, and states are counted down to −17 eV. A shell may have gaps between its marks, so its centre is a mean and needn't be a level. Weight in a distant band can pull a mark far out, and the centre too.", "Densities of states are of both spins, and are converged to about 5%, except beside narrow peaks and in dips. Those at the Fermi level are averaged over about 0.1 eV, so beside a steep edge they take in its tail.", "The rest of the states lies in shells that aren't named, such as most elements' outer s, or in no orbital, as between the atoms. Most metals' empty p shells aren't projected on, so their neighbours' counts and shares take in part of that weight.", "The d shell of Sc is wide enough to take in part of the neighbours' states, so its weight in the filled states and at the Fermi level can be too high."], "structure": {"cell": {"a": 4.003, "c": 16.61}, "sites": [["Sc", "2a", 0, 0, 0], ["Ti", "4e", 0, 0, 0.2429], ["Al", "2b", 0, 0, 0.5], ["Al", "8g", 0, 0.5, 0.1289]], "relaxed_in": "r²SCAN", "starting_structure": "a calculated one from the Alexandria database"}, "values": {"filled_shells": {"Sc 3d": {"electrons_per_atom": 2.2, "centre_eV": -1.84, "lower_mark_eV": -5.1, "upper_mark_eV": -0.4}, "Ti 3d": {"electrons_per_atom": 3.0, "centre_eV": -1.42, "lower_mark_eV": -3.8, "upper_mark_eV": -0.3}, "Al 3p": {"electrons_per_atom": 2.3, "centre_eV": -3.19, "lower_mark_eV": -7.1, "upper_mark_eV": -0.9}}, "states_at_the_fermi_level_per_eV_per_atom": 0.54, "mean_states_per_eV_per_atom_in_ranges_from_the_fermi_level": {"−1.5 to 0 eV": 0.64, "−0.3 to 0 eV": 0.48, "0 to 0.3 eV": 0.53, "0 to 1.5 eV": 0.51}, "shares_at_the_fermi_level_percent": {"Ti 3d": 59, "Al 3p": 21, "Sc 3d": 13, "the rest": 7}, "states_at_the_fermi_level_per_eV_per_atom_of_its_element": {"Sc 3d": 0.56, "Ti 3d": 1.29, "Al 3p": 0.18}}, "ground_state": {"method": "r²SCAN", "program": "our DFT code", "energy_above_hull_meV_per_atom": 22, "magnetic_order": "none"}, "notes_on_the_results": {"notes": ["Within 1.5 eV of the Fermi level the density of states, per eV and atom and averaged over about 0.1 eV, is highest (0.85) at −0.75 eV. It stays above half of that from −2.63 to +0.28 eV, which reaches beyond those 1.5 eV. Within 1.5 eV of the Fermi level it is lowest (0.32) at +1.05 eV."]}, "run_times": {"this_property": ["Our DFT code, r²SCAN single point with density of states, 2 runs (8 atoms, 17×17×17 k-mesh for the density of states, spin-polarised): 35 s (9×9×9 k-mesh) and 80 s (14×14×14 k-mesh) on 16 vCPUs (AMD EPYC)."]}}